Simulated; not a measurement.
{"formula": "Cs2Sb", "space_group": "Pnma", "property": "the band gap in LAK, TASK, mTASK or HLE17, semilocal stand-ins for a hybrid", "method": {"name": "a meta-GGA made for gaps, starting from the crystal as relaxed in r²SCAN+rVV10", "program": "VASP 6.6.1", "settings": {"functional": "HLE17"}, "run_in": "HLE17", "in_general": "Each meta-GGA is self-consistent on the ground state's structure and magnetic order, without spin–orbit coupling. Against measured gaps, our mean signed errors for s–p semiconductors and for insulators over 4.5 eV were: TASK +0.1 and −0.5 eV, mTASK +0.4 and +0.5, LAK −0.2 and −2.4, HLE17 −0.3 and −1.7, and r²SCAN −0.6 and −2.5. All were low for oxides with empty d shells, and TASK averaged −0.7 in oxides and fluorides. VASP gives the levels, and our own scripts find the band edges. Any check in GPAW calls Libxc through a wrapper of our own for LAK and HLE17, and makes some of its PAW files afresh.", "caveats": ["HLE17's authors scaled its exchange and correlation empirically, partly to match semiconductors' measured band gaps, and this crystal may have been among those used."]}, "values": {"band_gap_in_HLE17_in_eV": 0.89, "excess_of_the_least_direct_gap_over_the_band_gap_in_HLE17_in_eV": 0.06}, "structure": {"cell": {"a": 16.051, "b": 6.346, "c": 11.129}, "sites": [["Cs", "4c", 0.0048, 0.25, 0.1727], ["Cs", "4c", 0.207, 0.25, 0.9123], ["Cs", "4c", 0.255, 0.25, 0.245], ["Cs", "4c", 0.4416, 0.25, 0.918], ["Sb", "4c", 0.1665, 0.25, 0.569], ["Sb", "4c", 0.347, 0.25, 0.5959]], "relaxed_in": "r²SCAN+rVV10", "starting_structure": "a measured one from the Crystallography Open Database"}, "notes_on_the_results": {"notes": ["Band gap in HLE17, by VASP, on the structure that r²SCAN+rVV10 gave: 0.89 eV, indirect, from a point near k = (0.38, 0.26, 0) to Γ. At their nearest, the two edges' k-points lie 0.30 Å⁻¹ apart. The least direct gap is 0.95 eV, at Γ. Here k is in the reciprocal axes of the conventional cell.", "Band gap in r²SCAN+rVV10 itself, by our DFT code in the ground state: 0.59 eV, indirect, from a point near k = (0.37, 0.26, 0) to Γ."]}, "run_times": {"this_calculation": ["VASP, HLE17 ground state and band-edge search (24 atoms, 24 k-points): 35 min on 16 vCPUs (Intel Xeon)."]}}